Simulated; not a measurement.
{"formula": "MgSc2S4", "space_group": "Fd-3m", "property": "point defect", "of": {"defect": "interstitial Sc"}, "method": {"name": "DD-RSH-CAM supercell at one k-point, with the atoms held where r²SCAN left them after a search in PBEsol, and corrected for its size", "program": "VASP 6.6.1, with our DFT code for the band gap and the permittivities, and pydefect 0.10.1 for the correction", "known_error": "This sort of defect wasn't checked systematically, but donors' levels deeper than 0.1 eV were 0.4 eV from measured ones on average, and anion vacancies' 0.2 eV."}, "notes": ["Where Sc has a partly filled d or f shell, its levels are less sure, since its structures and spins are r²SCAN's, and a hybrid too can misplace such a shell.", "Each charge's spin was chosen in PBEsol, at a k-point that splits degenerate levels, so a higher one may be the true one. Only its likeliest places were calculated, so a lower one may have been missed. Only the nearest neighbours are listed, so longer bonds may be left out.", "The remaining notes are on the crystal's structure and ground state.", "The gap in r²SCAN is typically 20 to 30% too narrow, by our tests."], "values": {"host_band_gap_eV": 3.24, "stable_charges": [3, 2, 1, 0], "transition_levels": [{"charges": "+3/+2", "above_valence_band_eV": 2.3, "below_conduction_band_eV": 0.94}, {"charges": "+2/+1", "above_valence_band_eV": 2.89, "below_conduction_band_eV": 0.36}, {"charges": "+1/0", "above_valence_band_eV": 3.15, "below_conduction_band_eV": 0.1}]}, "structure": {"origin_choice": 2, "cell": {"a": 10.663}, "sites": [["Mg", "8a", 0.125, 0.125, 0.125], ["Sc", "16d", 0.5, 0.5, 0.5], ["S", "32e", 0.2577, 0.2577, 0.2577]], "relaxed_in": "r²SCAN", "starting_structure": "a measured one from the Crystallography Open Database"}, "ground_state": {"method": "r²SCAN", "program": "our DFT code", "energy_above_hull_meV_per_atom": 0, "magnetic_order": "none"}, "notes_on_the_results": {"notes": ["Charges from +3 to −1 were calculated, in a supercell of 56 atoms whose images lie 10.7 Å apart. There, at one mean-value k-point, away from Γ, VASP relaxed 18 defect structures with PBEsol, and then, with r²SCAN, the best at each charge that the defect held. A relaxation stops, often at its first step in the second functional, once it is predicted to gain under 4 meV more in the first or 8 meV in the second, and that gain is counted. One that runs out of steps may have up to 50 meV left. The size correction (after Kumagai and Oba) uses a static permittivity of 13.9.", "VASP then ran DD-RSH-CAM on five of the defect's structures and on the perfect cell, with the atoms held. Those are the states that were stable in r²SCAN or might become so, and the hybrid hasn't tested any other charge. The valence-band top is the perfect cell's highest level, moved by r²SCAN's step from its k-point to the true top, and the gap of 3.2 eV is DD-RSH-CAM's by our DFT code. DD-RSH-CAM's share of exact exchange falls from 100% at short range to 17% at long range, which is the inverse of the crystal's electronic permittivity, and is half way between at 0.4 Å.", "As the Fermi level rises through the gap, the defect's charge goes from +3 to +2, then +1, then 0. (+3/+2) lies 2.30 eV above the valence-band top and 0.94 eV below the conduction-band bottom. (+2/+1) lies 2.89 eV above the valence-band top and 0.36 eV below the conduction-band bottom. (+1/0) lies 3.15 eV above the valence-band top and 0.10 eV below the conduction-band bottom. No negative state was found to be stable in the gap (though the crossing (0/−1) lies only 0.19 eV inside the conduction band).", "Counting from the valence-band top, the study from r²SCAN's energies, in HSE06's gap of 2.6 eV, has (+3/+2) at 1.75 eV; (+2/+1) at 2.18 eV; (+1/0) at 2.41 eV. That puts (+3/+2) 0.88 eV, (+2/+1) 0.45 eV and (+1/0) 0.22 eV below HSE06's conduction-band bottom. Not all of that study's levels are settled.", "At a charge of +3, it has 6 S at 2.47 to 2.83 Å and 1 Mg at 2.98 Å, and one Mg atom has moved 1.9 Å away from it. At a charge of +2, with one unpaired electron and 53% of the atoms' spin on one Sc, it has 6 S at 2.51 to 2.81 Å and 1 Mg at 2.94 Å, and one Mg atom has moved 1.9 Å away from it. At a charge of +1, it has 6 S at 2.52 to 2.79 Å and 1 Mg at 2.91 Å, and one Mg atom has moved 1.9 Å away from it. At a charge of 0, with one unpaired electron and 66% of the atoms' spin on five Sc, it has 6 S at 2.53 to 2.79 Å and 1 Mg at 2.91 Å, and one Mg atom has moved 1.9 Å away from it."]}, "run_times": {"this_property": ["Our DFT code, r²SCAN DFPT permittivity and Born charges with their ground state (14 atoms, 4×4×4 k-mesh, further k-points of its own for the field's response): 14 s on 16 vCPUs (AMD EPYC).", "Our DFT code, RPA@r²SCAN dielectric matrix at one q-point with its ground state (14 atoms, 1 k-point, 1,264 empty bands, 150 eV screening cutoff): 20 s on 16 vCPUs (AMD EPYC).", "Our DFT code, DD-RSH-CAM single point (14 atoms, 3×3×3 k-mesh): 25 s on 16 vCPUs (AMD EPYC).", "Our DFT code, r²SCAN single point (14 atoms, 3×3×3 k-mesh): 5 s on 4 vCPUs (AMD EPYC).", "Our DFT code, HSE06 single point (14 atoms, 3×3×3 k-mesh): 14 s on 16 vCPUs (AMD EPYC).", "Our DFT code, r²SCAN single point with band energies (14 atoms, 4×4×4 k-mesh, bands at 4 k-points): 10 s on 4 vCPUs (AMD EPYC).", "Our DFT code, r²SCAN DFPT Γ-point phonons, permittivity and Born charges with their ground state (14 atoms, 4×4×4 k-mesh, further k-points of its own for the field's response): 40 s on 16 vCPUs (AMD EPYC).", "pydefect, finite-size charge corrections, 22 runs: 2 to 3 s each on 4 vCPUs (AMD EPYC), summing to 52 s.", "Its runs, timed or not, include those on the perfect crystal, and the semilocal search for the defect's structures."]}}